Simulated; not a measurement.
{"formula": "La5Sn3C", "space_group": "P6_3/mcm", "property": "magnetic ground state among collinear orders", "method": {"name": "r²SCAN", "program": "dft", "known_error": "On metals with no moment on V to Ni or in an f shell in our tests, it told rightly whether a magnet has a net moment or is an antiferromagnet in 4 of 7, gave moments to 7 of 18 that have no magnetic order, and made weak magnets' moments several times too large. Its competing phases and elements may have used one too. Put on one zero, their energies agreed within 0.13 meV per atom in nine of ten, but about one magnetic run in fifty ended in another state."}, "notes": ["The moments are spins alone, and a site's is that within a sphere whose radius is about 0.4 of its atom's shortest bond.", "A label such as La1 counts that element's sites, in the structure's order.", "The values with spin–orbit coupling rest on a further run, with no atom moved and the spins started along c. All the others leave it out."], "caution": "Some of these results are doubtful; see the notes after them.", "structure": {"cell": {"a": 9.503, "c": 7.036}, "sites": [["La", "4d", "1/3", "2/3", 0], ["La", "6g", 0.2126, 0, 0.25], ["Sn", "6g", 0.5858, 0, 0.25], ["C", "2b", 0, 0, 0]], "relaxed_in": "r²SCAN", "starting_structure": "a calculated one from the Materials Project"}, "values": {"magnetic_order": "ferromagnetic", "kind_of_order_is_decided_in_this_method": true, "net_moment_μB_per_formula_unit": 0.91, "magnetisation_T": 0.039, "site_moments_μB": {"La1": 0.08, "Sn": 0.05, "C": 0.07}, "spin_polarisation_at_fermi_level_percent": -50, "with_spin_orbit": {"net_spin_moment_μB_per_formula_unit": 0.74}, "without_it_on_the_same_k_points": {"net_spin_moment_μB_per_formula_unit": 0.79}, "list_of_orders": [{"order": "parallel spins", "energy_meV_per_magnetic_atom": 0}, {"order": "no moments", "energy_meV_per_magnetic_atom": 6.6}]}, "ground_state": {"method": "r²SCAN", "program": "dft", "energy_above_hull_meV_per_atom": 47}, "notes_on_the_results": {"notes": ["By their coarse meshes of k-points, the list's energies can be several meV off.", "The polarisation is averaged over about 0.1 eV, and is negative since it favours the minority spin.", "DFT often gives a metal weak moments that the real one lacks, so this one's may not be real.", "This is the lowest state found from seven collinear starts. The list's distances and energies, per magnetic atom, are from rougher runs with fewer k-points, on the structure relaxed from parallel spins. With the full k-points, and relaxed only where that promised a gain, the best other state lies 7.7 meV per magnetic atom higher. Most of the moment lies outside the spheres of the atoms that count as magnetic, so these energies aren't couplings between those atoms' spins. The atoms that count as magnetic here are 2/5 of the La."]}}